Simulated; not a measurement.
{"formula": "ScCoPdIn", "space_group": "F-43m", "property": "plasma frequency and Fermi velocity", "method": {"name": "r²SCAN", "program": "The DFT code and BoltzTraP2 26.3.1", "known_error": "In our tests on 28 metals, its plasma frequencies missed the measured ones by 13% in the median and were mostly too high, most of all in the magnets Fe and FeSn, at 1.7 and 2.6 times the measured."}, "notes": ["BoltzTraP2 interpolated the bands from 160 irreducible k-points. The sums over the Fermi surface are at 300 K, without spin–orbit coupling, averaged over magnetic domains. The plasma frequency is Drude's, unscreened. All electrons are taken to have one mean free path λ, which isn't calculated. Correlations that make electrons heavier are left out.", "These are the figures of the magnetic order that is given, and can change much with that order.", "The remaining notes are on the crystal's structure and ground state.", "r²SCAN puts the magnetic metals Cr, Fe and Co too low in energy beside many of their compounds, so one that has been made can seem unstable, most of all where that element is among its competing phases.", "r²SCAN can give a metal moments that are too large, or that the real one lacks, and can choose the wrong order."], "values": {"plasma_frequency_eV": 3.97, "rms_fermi_velocity_1e5_m_per_s": 5.47, "resistivity_times_mean_free_path_1e-16_ohm_m2": 17.6}, "structure": {"cell": {"a": 6.421}, "sites": [["Sc", "4a", 0, 0, 0], ["Co", "4c", 0.25, 0.25, 0.25], ["Pd", "4d", 0.75, 0.75, 0.75], ["In", "4b", 0.5, 0.5, 0.5]], "relaxed_in": "r²SCAN", "starting_structure": "a calculated one from the Open Quantum Materials Database"}, "ground_state": {"method": "r²SCAN", "program": "dft", "energy_above_hull_meV_per_atom": 42, "magnetic_order": "antiferromagnetic"}, "notes_on_the_results": {"notes": ["On their own k-mesh, these sums have 0.33 states per eV and atom at the Fermi level."]}, "run_times": {"this_property": ["r²SCAN single point with band energies, 3 runs (8 atoms, 640 k-points, spin-polarised): from 14 s (bands at 63 k-points) to 33 s (bands at 320 k-points) on 16 vCPUs (AMD EPYC), summing to 70 s.", "BoltzTraP2, band interpolation and Boltzmann transport, 2 runs (8 atoms): 8 s (14 bands, 160 irreducible k-points) and 9 s (10 bands, 63 irreducible k-points) on 4 vCPUs (Intel Xeon).", "Together these used 20 vCPU-minutes."]}}